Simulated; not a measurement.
{"formula": "K2ZrGe2O7", "space_group": "C2/c", "property": "Bader charges", "method": {"name": "r²SCAN, with Bader's analysis of the density", "program": "our DFT code", "known_error": "In our tests on over 100 crystals, our DFT code's and VASP's mean charges of an element differed by 0.01 e in the median, and by about 0.3 e at most, in perchlorates, where our DFT code's match a calculation with all the electrons."}, "notes": ["A Bader charge is not an oxidation state: in a salt it's usually smaller, and in an alloy it also counts how the atoms share the space.", "Our own script averages the atoms' charges, and gives any maximum of the density on a bond between two like atoms of a non-metal or metalloid to those atoms.", "The remaining notes are on the crystal's structure and ground state.", "The gap in r²SCAN is typically 20 to 30% too narrow, by our tests."], "structure": {"cell": {"a": 9.992, "b": 5.56, "c": 12.964, "beta": 105.21}, "sites": [["K", "8f", 0.1502, 0.2088, 0.6795], ["Zr", "4c", 0.25, 0.25, 0], ["Ge", "8f", 0.0363, 0.2811, 0.3781], ["O", "4e", 0, 0.1391, 0.25], ["O", "8f", 0.1221, 0.4488, 0.8716], ["O", "8f", 0.1268, 0.3404, 0.1022], ["O", "8f", 0.1319, 0.0599, 0.4587]], "relaxed_in": "r²SCAN", "starting_structure": "a measured one from the Crystallography Open Database"}, "values": {"mean_charges_e": {"K": 0.87, "Zr": 2.75, "Ge": 2.46, "O": -1.34}, "mean_basin_volumes_Å3": {"K": 18.8, "Zr": 10.1, "Ge": 7.8, "O": 15.8}}, "ground_state": {"method": "r²SCAN", "program": "our DFT code", "energy_above_hull_meV_per_atom": 0, "magnetic_order": "none"}, "run_times": {"this_property": ["Our DFT code, r²SCAN single point with Bader charges (24 atoms, 120 k-points): 14 s on 16 vCPUs (AMD EPYC)."]}}